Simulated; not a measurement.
{"subject": "Segregation of Ag to the coincidence interface of Ru(0001) with Ta-terminated WC-type TaN(0001)", "series": ["Guests at the coincidence interface of Ru(0001) with Ta-terminated WC-type TaN(0001), in which the guest changes", "Ag at the interfaces of Ru (hcp), in which the other material or the faces that meet changes"], "method": "Plane-wave PAW r²SCAN, at a cutoff of 510 eV, with no spin–orbit coupling, zero-point energy or entropy. The periodic cell has 187 sites and one guest for every 1.01 nm² of the interface, 10.8 Å from its images. Its size is fixed, and its second interface, whose atoms are held, is 13.0 Å away across the Ru. The learned potential PET-MAD proposed forms at the interface from 27 starts. r²SCAN relaxed 7 of those forms, mostly the likeliest to be lowest. The perfect crystal, in a cell of 96 sites, was searched likewise. The starts had the guest both on sites and in holes, and an atom that it replaces goes to the perfect crystal. A guest beside a vacancy wasn't tried, and a large one may lie lower there. Nor was it tried on the sites of the TaN or inside that, where it may lie lower. Relaxations ran to 0.015 eV/Å, looser than the program's default, on 4 k-points with a Gaussian smearing of 0.25 eV. Each energy is a single point on 25 k-points, at a smearing of 0.15 eV, with a search for lower electronic states, extrapolated to no smearing. In those the program solves a few k-points and interpolates to the rest, which isn't its default, and the search's trials take a coarser mesh. The other cells' meshes are about as dense. The other methods are such single points on r²SCAN's lowest structures, scaled to their own volume of Ru: PBEsol (480 eV, lengths × 0.9954) and RPBE (480 eV, lengths × 1.0116). Neighbours are an element's atoms up to 1.25 times as far as its nearest. A segregation energy is a form's energy less that of the guest's lowest form in the perfect crystal, so a negative one means that the interface binds it. Whether the guest would dissolve or precipitate isn't tested.", "known_errors": "In our tests on 6 cases at interfaces, twice the area moved the lowest segregation energy by 0.04 eV on average (8% of the mean size, and at most 0.11 eV), and the change in the work of separation by 0.07 eV on average (8% of the mean size, and at most 0.18 eV). Harder searches on other potentials found a form over 0.05 eV lower, in the bulk or at the interface, in none of 20 random cases, and on the faces in 4 of 20. None of those tests had a compound wire or SiO2. ", "lab_check": "Too few measurements could be compared to pass or fail our segregation energies at interfaces. Against the only one, a loosely measured enthalpy at Al's interface with Al₂O₃, r²SCAN bound the guest too weakly, by 57% of the measured size.", "clean_interface": {"method": "r²SCAN", "surface_cells_of_wire_and_partner": [16, 13], "angle_between_their_shortest_lattice_vectors_deg": 13.9, "wire_strain_percent": 0, "partner_principal_strains_percent": [2.2, 2.2], "wire_thickness_A": 13.0, "partner_thickness_A": 10.9, "wire_atoms_in_a_full_layer": 16, "wire_atoms_added_at_the_interface": 0, "wires_outer_layers": [{"atoms": 16, "spacing_from_the_partners_first_layer_A": 2.29}], "pairs_across_the_interface": {"Ru-N": {"shortest_A": 3.73}, "Ru-Ta": {"shortest_A": 2.5, "within_3.79_A": {"pairs_per_nm2": 53.3, "mean_A": 3.03}}}, "work_of_separation_J_m2": 5.61, "work_of_parting_one_layer_within_the_wire_J_m2": 4.87, "found_by": "learned potentials' searches over translations and the number of the wire's atoms, with the lowest forms relaxed in r²SCAN. The orientation and termination were chosen, and the interface was kept sharp."}, "in_the_perfect_crystal": [{"form": "in place of Ru", "r²SCAN": {"site_without_the_guest": {"neighbours": "12 Ru at a mean 2.67 Å", "Voronoi_volume_A3": 13.5}, "guest_to_neighbours_A": {"Ru": [2.69, 2.69, 2.69, 2.69, 2.7, 2.7, 2.74, 2.74, 2.74, 2.74, 2.74, 2.74]}, "guest_Voronoi_volume_A3": 14.2, "largest_move_of_the_host_A": 0.06, "guest_Bader_charge_e": -0.11, "guest_Hirshfeld_moment_muB": 0.0}, "PBEsol": {"guest_Hirshfeld_moment_muB": 0.0}, "RPBE": {"guest_Hirshfeld_moment_muB": 0.0}}], "at_the_interface": [{"form": "in place of Ru, 1.1 Å from the plane", "such_places_per_nm2": 0.99, "r²SCAN": {"site_without_the_guest": {"neighbours": "9 Ru at a mean 2.71 Å and 3 Ta at a mean 2.81 Å", "Voronoi_volume_A3": 14.5}, "guest_to_neighbours_A": {"Ru": [2.73, 2.73, 2.73, 2.76, 2.76, 2.76, 2.8, 2.8, 2.8], "Ta": [2.81, 2.81, 2.81], "N": [3.71]}, "guest_Voronoi_volume_A3": 15.1, "largest_move_of_the_host_A": 0.07, "guest_Bader_charge_e": -0.39, "guest_Hirshfeld_moment_muB": 0.0}, "PBEsol": {"guest_Hirshfeld_moment_muB": 0.0}, "RPBE": {"guest_Hirshfeld_moment_muB": 0.0}}, {"form": "in place of Ru, 1.1 Å from the plane (the roomiest site)", "such_places_per_nm2": 2.96, "r²SCAN": {"site_without_the_guest": {"neighbours": "3 Ta at a mean 2.90 Å and 9 Ru at a mean 2.70 Å", "Voronoi_volume_A3": 14.5}, "guest_to_neighbours_A": {"Ta": [2.64, 2.86, 3.18], "Ru": [2.68, 2.69, 2.75, 2.76, 2.77, 2.78, 2.8, 2.81, 2.82]}, "guest_Voronoi_volume_A3": 15.3, "largest_move_of_the_host_A": 0.1, "guest_Bader_charge_e": -0.34, "guest_Hirshfeld_moment_muB": 0.0}}, {"form": "in place of Ru, 1.1 Å from the plane", "such_places_per_nm2": 2.96, "r²SCAN": {"site_without_the_guest": {"neighbours": "3 Ta at a mean 2.89 Å and 9 Ru at a mean 2.70 Å", "Voronoi_volume_A3": 14.5}, "guest_to_neighbours_A": {"Ta": [2.64, 2.86, 3.13], "Ru": [2.7, 2.7, 2.73, 2.73, 2.74, 2.79, 2.8, 2.82, 2.9]}, "guest_Voronoi_volume_A3": 15.3, "largest_move_of_the_host_A": 0.14, "guest_Bader_charge_e": -0.36, "guest_Hirshfeld_moment_muB": 0.0}}, {"form": "in place of Ru, 1.2 Å from the plane", "such_places_per_nm2": 2.96, "r²SCAN": {"site_without_the_guest": {"neighbours": "1 Ta at a mean 2.50 Å and 9 Ru at a mean 2.66 Å", "Voronoi_volume_A3": 14.2}, "guest_to_neighbours_A": {"Ta": [2.52], "Ru": [2.62, 2.67, 2.7, 2.7, 2.71, 2.71, 2.74, 2.76, 2.81]}, "guest_Voronoi_volume_A3": 15.0, "largest_move_of_the_host_A": 0.08, "guest_Bader_charge_e": -0.29, "guest_Hirshfeld_moment_muB": 0.0}}, {"form": "in place of Ru, 1.1 Å from the plane", "such_places_per_nm2": 2.96, "r²SCAN": {"site_without_the_guest": {"neighbours": "9 Ru at a mean 2.68 Å and 3 Ta at a mean 2.88 Å", "Voronoi_volume_A3": 14.3}, "guest_to_neighbours_A": {"Ru": [2.67, 2.71, 2.72, 2.72, 2.73, 2.73, 2.74, 2.78, 2.86], "Ta": [2.77, 2.77, 3.05]}, "guest_Voronoi_volume_A3": 15.0, "largest_move_of_the_host_A": 0.1, "guest_Bader_charge_e": -0.34, "guest_Hirshfeld_moment_muB": 0.0}}, {"form": "in place of Ru, 3.3 Å from the plane", "such_places_per_nm2": 2.96, "r²SCAN": {"site_without_the_guest": {"neighbours": "12 Ru at a mean 2.68 Å", "Voronoi_volume_A3": 13.6}, "guest_to_neighbours_A": {"Ru": [2.68, 2.71, 2.71, 2.71, 2.73, 2.73, 2.74, 2.75, 2.76, 2.77, 2.78, 2.8]}, "guest_Voronoi_volume_A3": 14.5, "largest_move_of_the_host_A": 0.15, "guest_Bader_charge_e": -0.1, "guest_Hirshfeld_moment_muB": 0.0}}, {"form": "in place of Ru, 3.4 Å from the plane (the tightest site)", "such_places_per_nm2": 0.99, "r²SCAN": {"site_without_the_guest": {"neighbours": "12 Ru at a mean 2.66 Å", "Voronoi_volume_A3": 13.2}, "guest_to_neighbours_A": {"Ru": [2.64, 2.64, 2.64, 2.65, 2.65, 2.65, 2.73, 2.73, 2.73, 2.78, 2.78, 2.78]}, "guest_Voronoi_volume_A3": 13.9, "largest_move_of_the_host_A": 0.08, "guest_Bader_charge_e": -0.1, "guest_Hirshfeld_moment_muB": 0.0}}], "cohesion": {"method": "The cell is parted between its two materials by 13 Å of vacuum, with a dipole correction, and relaxed. The change in the work of separation is the guest's energy on the faces less that in its lowest form at the interface (Rice and Wang's measure), so a positive one strengthens it and a negative one embrittles it. This is ideal brittle parting, with no plasticity, and it matters only as far as the guest gathers there. r²SCAN relaxed 5 forms on the faces, all but one from the potential. The two materials stay joined at the cell's second interface.", "lab_check": "This sort missed its lab check, of the sign of a guest's effect on adhesion. With the guest in the lowest form that counted on either face, r²SCAN (in some cases r²SCAN+rVV10) had the right sign in 12 of 13 cases where it lowers a measured adhesion, and in 6 of 11 where it raises one (3 of 11 before we found values on oxides' faces unsound, and stopped counting them). With the guest kept on the wire's face those were 9 of 13 and 9 of 11. Most of the measurements are loose, and a bare face can be far more reactive than a real one.", "doubts": ["Some of these results are doubtful; see the notes after them."], "with_the_guest_on_the_face_of_the_wire": {"form": "added, 2.2 Å beyond the outermost plane of the face of Ru", "r²SCAN": {"guest_to_neighbours_A": {"Ru": [2.74, 2.74, 2.74]}, "largest_move_of_the_host_A": 0.02, "guest_Bader_charge_e": 0.03, "guest_Hirshfeld_moment_muB": 0.0, "change_in_work_function_eV": -0.46, "segregation_energy_eV": -1.93}, "PBEsol": {"guest_Hirshfeld_moment_muB": 0.0}, "RPBE": {"guest_Hirshfeld_moment_muB": 0.0}, "change_in_work_of_separation_eV_per_guest": {"r²SCAN": -1.25, "PBEsol": -1.11, "RPBE": -1.48}}, "with_the_guest_on_the_face_of_the_other_material": {"form": "added, 2.1 Å beyond the outermost plane of the face of TaN", "r²SCAN": {"guest_to_neighbours_A": {"Ta": [2.79, 2.79, 2.79], "N": [3.58]}, "largest_move_of_the_host_A": 0.05, "guest_Bader_charge_e": -0.4, "guest_Hirshfeld_moment_muB": 0.07, "change_in_work_function_eV": -0.47}, "PBEsol": {"guest_Hirshfeld_moment_muB": 0.0}, "RPBE": {"guest_Hirshfeld_moment_muB": 0.0}}, "notes_on_the_results": {"doubts": ["In r²SCAN, on the faces, the cell without the guest is magnetic, which may be an artefact.", "The clean Ru parts more easily within itself, so this isn't where the joint would break, and its own atoms may also gain by staying on the other face."]}}, "structure": {"about": "The lowest form at the interface, relaxed in r²SCAN, in Å, from the guest outwards. The interface is normal to z.", "cell": [[10.817, 0.0, 0.0], [-5.409, 9.368, 0.0], [-5.409, 3.123, 23.869]], "atoms": "Ag 0.00 0.00 0.00; Ru 1.26 2.42 -0.08; Ru -2.73 -0.12 -0.08; Ru 1.46 -2.31 -0.08; Ru -0.03 1.56 -2.28; Ru 1.37 -0.75 -2.28; Ru -1.34 -0.81 -2.28; Ru 2.80 0.06 -0.04; Ru -1.35 -2.46 -0.04; Ru -1.45 2.40 -0.04; Ta 1.63 -0.51 2.23; Ta -0.37 1.67 2.23; Ta -1.26 -1.16 2.23; N 0.00 0.00 3.71; Ru 2.67 1.57 -2.20; Ru -2.70 1.53 -2.20; Ru 0.03 -3.10 -2.20; Ta 0.79 -3.36 2.18; Ta 2.52 2.36 2.18; Ta -3.31 1.00 2.18; Ru 0.00 0.00 -4.37; Ru 1.31 3.89 -2.28; Ru 2.71 -3.08 -2.28; Ru -4.03 -0.81 -2.28; Ru -1.40 3.90 -2.27; Ru 4.07 -0.74 -2.27; Ru -2.68 -3.16 -2.27; Ru -4.09 2.37 -0.07; N 2.89 0.71 3.67; N -0.83 -2.85 3.67; N -2.06 2.15 3.67; Ru 4.15 -2.27 -0.22; N 2.06 -2.17 3.67; N 0.85 2.87 3.67; N -2.91 -0.70 3.67; Ta 4.50 0.21 2.19; Ta -2.44 3.80 2.19; Ta -2.07 -4.01 2.19; Ta 3.65 -2.73 2.19; Ta 0.53 4.53 2.19; Ta -4.19 -1.80 2.19; Ru 1.34 2.34 -4.36; Ru 1.36 -2.33 -4.36; Ru -2.70 -0.01 -4.36; Ru 2.71 0.02 -4.37; Ru -1.34 -2.35 -4.36; Ru -1.37 2.34 -4.36; Ru -5.31 0.00 -0.12; Ru 2.66 -4.60 -0.12; Ru 2.65 4.60 -0.12; Ta 1.66 -0.49 5.08; Ta -0.41 1.68 5.08; Ta -1.25 -1.20 5.08; Ru -5.40 1.56 -2.23; Ru -4.06 3.91 -2.23; Ta 0.83 -3.37 5.07; Ta 2.50 2.41 5.07; Ta -3.34 0.96 5.07; N 4.96 -1.45 3.64; N -3.74 -3.57 3.64; N -1.22 5.02 3.64; N -5.01 1.44 3.64; Ru 4.05 2.34 -4.34; Ru 0.00 -4.67 -4.34; Ru -4.05 2.34 -4.34; Ru 4.06 -2.32 -4.39; N 0.00 0.00 6.51; Ta -5.41 3.12 2.21; Ru 5.41 -3.12 -2.33; Ru 1.36 -0.77 -6.52; Ru -0.01 1.56 -6.52; Ru -1.35 -0.79 -6.52; Ta -2.49 3.84 5.07; Ta 3.74 -2.65 5.06; Ta 0.42 4.57 5.06; Ta -4.17 -1.92 5.06; Ru 2.70 -4.67 -4.36; Ru 5.42 0.00 -4.37; N -4.15 4.31 3.64; Ru 5.29 -4.64 -0.22; Ru -6.73 2.35 -0.07; Ru -5.42 4.65 -0.07; N 2.91 0.72 6.50; N -0.83 -2.88 6.50; N -2.08 2.16 6.50; N 2.08 -2.17 6.50; N 0.84 2.89 6.50; N -2.93 -0.72 6.50; Ru 0.02 -3.11 -6.50; Ru 2.69 1.57 -6.50; Ru -2.71 1.54 -6.50; Ru 6.78 -2.47 -0.22; Ru 4.05 -0.78 -6.53; Ru 2.71 -3.12 -6.53; Ta -5.41 3.12 5.07; Ta -6.25 0.24 5.07; Ta 1.66 -0.48 7.93; Ta -1.25 -1.20 7.93; Ta -0.41 1.68 7.93; Ru -6.77 3.90 -2.23; N 4.98 -1.44 6.51; N -3.75 -3.59 6.51; N -1.24 5.04 6.51; N -5.00 1.44 6.51; Ru 5.39 -4.69 -4.39; Ru 6.78 -2.35 -4.39; Ru 5.40 1.56 -6.48; Ru 1.36 -5.47 -6.48; Ru 0.00 0.00 -8.64; Ta 2.50 2.41 7.94; Ta 0.83 -3.37 7.94; Ta -3.34 0.96 7.94; N -7.07 3.62 3.64; N -4.16 4.32 6.51; Ru 1.37 -2.32 -8.63; Ru -2.70 -0.03 -8.63; Ru 1.32 2.35 -8.63; Ru -1.31 -2.35 -8.64; Ru 2.68 0.04 -8.64; Ru -1.38 2.31 -8.64; Ru 5.41 -3.12 -6.55; Ta -2.49 3.84 7.94; Ta 3.74 -2.65 7.95; Ta 0.42 4.57 7.95; Ta -4.17 -1.92 7.95; N 0.00 0.00 9.31; Ru 6.76 -0.79 -6.53; Ru 4.05 -5.47 -6.53; Ru 0.04 -4.67 -8.57; Ru 4.02 2.37 -8.57; Ru -4.06 2.30 -8.57; N 2.89 0.72 9.33; N -0.83 -2.86 9.33; N -2.06 2.14 9.33; N 2.06 -2.17 9.33; N 0.85 2.87 9.33; N -2.91 -0.70 9.33; Ru 4.05 -2.34 -8.67; Ta -5.41 3.12 7.95; Ta -6.25 0.24 7.94; Ru 5.38 0.00 -8.62; Ru 2.71 -4.70 -8.62; N -7.07 3.61 6.51; Ru 8.10 -4.69 -4.36; Ta -7.49 5.29 5.07; N -1.23 5.02 9.37; N -5.01 1.44 9.37; Ru 6.75 -5.46 -6.53; Ru 8.12 -3.12 -6.53; Ta 1.61 -0.50 10.78; Ta -1.25 -1.15 10.78; Ta -0.37 1.65 10.78; Ru 1.36 -0.73 -10.82; Ru -0.04 1.54 -10.82; Ru -1.32 -0.81 -10.82; N -4.15 4.31 9.37; N -5.86 -1.45 9.37; Ru 2.66 1.69 -10.78; Ru 0.13 -3.15 -10.78; Ru -2.80 1.46 -10.78; Ru 5.41 -4.69 -8.67; Ru 6.76 -2.34 -8.67; Ta -3.32 1.00 10.82; Ru 4.02 -0.77 -10.79; Ru 2.76 -3.22 -10.79; Ta -2.44 3.79 10.82; Ta 3.65 -2.72 10.82; Ta 0.52 4.52 10.82; Ta -4.18 -1.81 10.82; Ru 5.31 1.59 -10.64; Ru 1.38 -5.56 -10.64; Ta -7.49 5.29 7.94; N -7.07 3.62 9.37; Ru 5.41 -3.12 -10.80; Ta -5.41 3.12 10.82; Ta -6.32 0.22 10.82; Ru 6.65 -0.78 -10.79; Ru 9.47 -5.45 -6.48; Ru 8.12 -4.66 -8.62; Ru 4.06 -5.50 -10.79; Ta -4.62 5.99 10.82; Ta -8.29 2.38 10.82; Ru 6.82 -5.37 -10.79; Ru 8.14 -3.10 -10.79; Ta -7.47 5.36 10.82; N -9.14 5.80 9.37; Ru 9.54 -5.39 -10.64"}, "run_times": ["relaxations with the learned potential PET-MAD, which propose the guest's sites, 3 runs (96 to 187 atoms): 186 to 207 s each on 16 vCPUs (AMD EPYC).", "r²SCAN relaxation, 4 runs (96 to 97 atoms): 80 to 2,133 s each on 8 vCPUs (AMD EPYC, Intel Xeon).", "r²SCAN single point, with a search for lower electronic states, in the DFT code, 2 runs (96 atoms): 664 to 1,054 s each on 8 vCPUs (AMD EPYC).", "PBEsol stresses of the perfect crystal, for its lattice, in the DFT code (2 atoms): 13 s on 16 vCPUs (AMD EPYC).", "PBEsol single point, with a search for lower electronic states, in the DFT code, 2 runs (96 atoms): 578 to 582 s each on 8 vCPUs (AMD EPYC).", "RPBE stresses of the perfect crystal, for its lattice, in the DFT code (2 atoms): 13 s on 16 vCPUs (AMD EPYC).", "RPBE single point, with a search for lower electronic states, in the DFT code, 2 runs (96 atoms): 476 to 588 s each on 8 vCPUs (AMD EPYC).", "r²SCAN relaxation, 13 runs (187 to 188 atoms): 360 to 2,211 s each on 16 vCPUs (AMD EPYC, AMD EPYC 9755, Intel Xeon, Intel Xeon 6975P-C, Intel Xeon Platinum 8488C).", "r²SCAN single point, with a search for lower electronic states, in the DFT code, 8 runs (187 atoms): 1,646 to 5,787 s each on 16 vCPUs (AMD EPYC, Intel Xeon).", "PBEsol single point, with a search for lower electronic states, in the DFT code, 4 runs (187 to 188 atoms): 45 to 87 s each on one H100.", "PBEsol single point, with a search for lower electronic states, in the DFT code, 2 runs (187 atoms): 41 to 51 s each on one H200.", "RPBE single point, with a search for lower electronic states, in the DFT code, 4 runs (187 to 188 atoms): 52 to 94 s each on one H100.", "RPBE single point, with a search for lower electronic states, in the DFT code, 2 runs (187 atoms): 46 to 58 s each on one H200.", "r²SCAN relaxation (187 atoms): 22 s on one H200.", "r²SCAN relaxation, 2 runs (187 to 188 atoms): 22 to 24 s each on one H100.", "r²SCAN single point, with a search for lower electronic states, in the DFT code (187 atoms): 308 s on one H200.", "r²SCAN single point, with a search for lower electronic states, in the DFT code, 4 runs (187 to 188 atoms): 125 to 153 s each on one H100."]}